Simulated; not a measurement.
{"material": "amorphous Si₈₇La₁₃ oxide", "family": "silicate glasses and oxynitrides", "design": {"base": "Si", "second": "La", "second_percent": 13, "third": null, "third_percent": 0, "fourth": null, "fourth_percent": 0, "nitrogen": 0}, "nominal_atomic_percent": {"La": 4.43, "O": 65.93, "Si": 29.64}, "method": "One cell of this glass, which learned potentials quenched from the melt and DFT then relaxed. One cell's values scatter about the glass's. Springs kept the hot anions from pairing. So fast a quench leaves more disorder than a real glass has, and the composition may really crystallise or unmix. VASP then calculated the cells in r²SCAN+rVV10 at one k-point, without spin. A cell counts as relaxed if no force is over 0.15 eV/Å. A learned potential proposes how the ions follow a strain or a field, and directions in which it slides are pinned. That can leave one cell's modulus a fifth too high. The moduli are Voigt's averages, an upper bound. Neighbours are counted within 1.32 times the cation's usual distance to its three nearest anions, and their means are over the cations. The mean bond length averages each kind of bond's median. The formation energy is from the elements' crystals and molecules, whose runs had their own cutoff and k-meshes, with no correction. The electrons' responses are plain r²SCAN's. The spectrum is of independent electrons on a finer mesh, with the empty bands raised by HSE06's shift. Tauc's line is fitted where α is 30,000 to 200,000 per cm, and no gap is given where it ends well below the cells' lowest transitions. The index is at 633 nm, from ε∞ in a finite field, with that spectrum's dispersion.", "check_against_measurements": {"summary": "Against measurements on dense films and bulk glasses of oxides and oxynitrides, this method's mean error, and its root-mean-square error in a change, were: density 1% low and 5% (45 cases); Young's modulus 18% low and 21% (29 cases); index 1% high and 3% (34 cases); dielectric constant κ 3% low and 37% (76 cases); Tauc gap 13% low and 23% (31 cases, and 1 with no value). Over amorphous materials of all sorts, they were 1% high and 2% for 50 bond lengths, and 1% high and 13% for 53 coordination numbers. No formation energy or thermal conductivity was compared.", "properties": {"density": {"bar": "met", "least_change_taken_as_resolved": "12%"}, "Young's modulus": {"bar": "missed, with an error in a change of 21% (23% among films), against a bar of 11% and 64% for predicting no change", "least_change_taken_as_resolved": "26%"}, "refractive index": {"bar": "missed, with an error in a change of 4.1% among films, against a bar of 3.5% and 19% for predicting no change", "least_change_taken_as_resolved": "7%"}, "dielectric constant κ": {"bar": "missed, with an error in a change of 37% (45% among films), against a bar of 15% and 90% for predicting no change", "least_change_taken_as_resolved": "57%"}, "Tauc gap": {"bar": "missed, with an error in a change of 23%, against a bar of 9% and 39% for predicting no change", "least_change_taken_as_resolved": "26%"}, "mean bond length": {"bar": "missed, with an error in a change of 2.7% among films, against a bar of 2% and 22% for predicting no change", "least_change_taken_as_resolved": "4%"}, "mean coordination number": {"bar": "missed, with an error in a change of 13% (15% among films), against a bar of 10% and 69% for predicting no change", "least_change_taken_as_resolved": "17%"}}}, "atoms_in_the_cell": {"La": 4, "O": 64, "Si": 29}, "density_g_per_cm3": 2.885, "youngs_modulus_gpa": 71.394, "mean_coordination": 4.273, "mean_bond_length_angstrom": 1.779, "formation_energy_ev_per_atom": -3.07, "static_dielectric_constant": 6.255, "refractive_index": 1.565, "tauc_gap_ev": 6.483, "bulk_modulus_gpa": 51.062, "shear_modulus_gpa": 28.175, "electronic_dielectric_constant": 2.421, "hse06_gap_between_levels_at_gamma_ev": 5.918, "failures": [], "structure_from_the_learned_potential": {"cubic_cell_side_angstrom": 11.152, "positions_angstrom": {"La": [[6.801, 10.365, 7.936], [3.041, 2.624, 3.461], [7.858, 1.581, 4.745], [7.762, 2.916, 0.513]], "O": [[7.677, 0.877, 10.14], [8.714, 0.298, 7.075], [6.897, 3.248, 5.744], [9.272, 7.729, 0.302], [0.337, 6.216, 0.481], [3.922, 0.741, 6.531], [5.582, 6.079, 3.427], [5.344, 10.136, 2.205], [1.115, 0.584, 0.731], [8.446, 9.475, 9.714], [9.127, 2.994, 3.101], [6.881, 4.665, 1.529], [10.948, 9.994, 7.773], [3.426, 6.761, 4.718], [5.121, 6.492, 0.905], [1.555, 0.911, 7.709], [0.383, 1.823, 3.314], [0.118, 8.416, 9.992], [0.217, 10.319, 3.392], [0.725, 7.5, 7.666], [3.962, 4.274, 4.322], [7.843, 7.527, 4.727], [7.407, 10.063, 0.765], [4.779, 1.462, 4.129], [3.899, 8.184, 10.454], [9.613, 9.309, 5.643], [2.248, 2.198, 9.885], [6.307, 0.023, 5.718], [1.901, 0.689, 4.978], [9.79, 10.983, 0.305], [7.205, 1.004, 2.412], [7.813, 5.029, 7.442], [2.172, 9.416, 8.807], [2.208, 6.044, 2.421], [8.478, 4.183, 9.933], [9.824, 6.796, 6.194], [0.977, 5.261, 6.428], [5.543, 3.871, 7.968], [10.352, 2.333, 0.918], [3.378, 8.421, 2.672], [7.718, 8.427, 7.195], [4.737, 10.03, 8.741], [2.337, 2.915, 6.162], [2.166, 4.249, 0.523], [7.389, 7.273, 2.138], [8.51, 6.783, 9.206], [6.578, 7.883, 10.459], [10.564, 0.537, 5.49], [10.956, 1.351, 9.689], [4.939, 6.055, 9.401], [1.121, 7.913, 3.894], [0.75, 3.324, 8.136], [0.439, 8.634, 1.411], [4.336, 3.69, 10.26], [5.555, 5.58, 6.02], [3.368, 1.951, 0.959], [10.307, 5.342, 8.281], [7.694, 9.706, 3.294], [3.299, 10.678, 10.848], [9.754, 8.119, 3.085], [4.127, 10.099, 4.569], [0.347, 4.22, 2.342], [2.946, 11.019, 2.366], [3.031, 4.659, 8.104]], "Si": [[2.55, 7.267, 3.458], [3.03, 3.092, 10.958], [0.439, 0.479, 4.262], [4.666, 5.668, 4.667], [2.703, 0.399, 0.858], [10.558, 2.888, 2.476], [3.977, 9.878, 2.978], [1.808, 4.114, 7.19], [10.997, 6.247, 7.137], [0.061, 8.751, 2.989], [6.898, 10.601, 2.192], [6.283, 6.072, 1.986], [8.695, 7.978, 6.036], [1.038, 1.932, 8.856], [6.49, 4.427, 6.739], [8.743, 5.243, 8.765], [3.554, 9.563, 9.655], [10.893, 7.74, 0.245], [10.857, 0.997, 0.111], [4.822, 0.285, 5.222], [4.47, 4.608, 8.892], [9.948, 10.573, 6.601], [8.14, 8.135, 3.273], [0.689, 8.853, 8.54], [2.428, 1.281, 6.42], [8.18, 7.923, 10.244], [1.225, 5.249, 1.417], [5.137, 7.156, 10.591], [8.319, 10.732, 10.78]]}}, "structure_relaxed_by_dft": {"cubic_cell_side_angstrom": 11.128, "positions_angstrom": {"La": [[6.79, 10.398, 7.89], [3.078, 2.683, 3.437], [7.885, 1.641, 4.72], [7.755, 2.923, 0.589]], "O": [[7.652, 0.93, 10.19], [8.741, 0.325, 7.079], [6.922, 3.337, 5.689], [9.253, 7.758, 0.304], [0.345, 6.221, 0.462], [3.964, 0.757, 6.503], [5.465, 6.213, 3.44], [5.294, 10.156, 2.159], [1.104, 0.504, 0.697], [8.415, 9.503, 9.672], [9.13, 2.99, 3.022], [6.649, 4.488, 1.716], [10.961, 9.941, 7.704], [3.354, 6.788, 4.788], [5.126, 6.422, 0.869], [1.601, 0.874, 7.688], [0.423, 1.842, 3.296], [0.116, 8.442, 9.968], [0.175, 10.327, 3.352], [0.764, 7.436, 7.695], [3.957, 4.317, 4.389], [7.856, 7.422, 4.721], [7.363, 10.008, 0.749], [4.778, 1.474, 4.081], [3.912, 8.141, 10.417], [9.565, 9.303, 5.599], [2.154, 2.227, 9.873], [6.35, 0.07, 5.664], [1.926, 0.655, 4.949], [9.739, 10.957, 0.354], [7.248, 0.937, 2.448], [7.754, 5.053, 7.504], [2.194, 9.398, 8.792], [2.197, 6.056, 2.447], [8.428, 4.286, 10.015], [9.807, 6.806, 6.235], [0.948, 5.227, 6.387], [5.484, 3.831, 7.885], [10.409, 2.334, 0.876], [3.364, 8.406, 2.685], [7.674, 8.439, 7.163], [4.763, 10.018, 8.737], [2.334, 2.888, 6.117], [2.198, 4.275, 0.533], [7.427, 7.077, 2.126], [8.609, 6.846, 9.143], [6.59, 7.809, 10.398], [10.558, 0.552, 5.462], [10.904, 1.261, 9.626], [4.925, 6.007, 9.346], [1.095, 7.94, 3.916], [0.685, 3.25, 8.037], [0.455, 8.625, 1.411], [4.31, 3.636, 10.203], [5.554, 5.654, 6.039], [3.325, 1.936, 0.947], [10.29, 5.274, 8.272], [7.588, 9.553, 3.271], [3.329, 10.636, 10.849], [9.726, 8.08, 3.055], [4.166, 10.079, 4.566], [0.364, 4.233, 2.33], [2.901, 10.996, 2.392], [2.972, 4.616, 8.092]], "Si": [[2.52, 7.28, 3.492], [2.996, 3.082, 10.925], [0.465, 0.489, 4.235], [4.623, 5.733, 4.714], [2.69, 0.372, 0.867], [10.582, 2.888, 2.435], [3.959, 9.866, 2.979], [1.772, 4.069, 7.144], [10.979, 6.213, 7.147], [0.042, 8.749, 2.978], [6.87, 10.526, 2.191], [6.2, 5.992, 2.028], [8.667, 7.964, 6.024], [1.0, 1.887, 8.802], [6.47, 4.465, 6.724], [8.731, 5.268, 8.786], [3.574, 9.538, 9.644], [10.876, 7.749, 0.239], [10.834, 0.957, 0.088], [4.85, 0.308, 5.185], [4.432, 4.564, 8.842], [9.944, 10.551, 6.568], [8.115, 8.012, 3.25], [0.719, 8.826, 8.514], [2.454, 1.259, 6.388], [8.185, 7.942, 10.197], [1.241, 5.271, 1.412], [5.142, 7.103, 10.539], [8.281, 10.725, 10.777]]}}, "run_times": ["melt and quench on the learned potential PET-MAD-S 1.6 (with VASP's single points, to correct its pressure), 6 runs (97 to 102 atoms): 6,422 to 8,557 s each on 4 vCPUs (AMD EPYC).", "r²SCAN+rVV10 relaxation in VASP, 6 runs (97 to 102 atoms): 268 to 2,185 s each on 16 vCPUs (AMD EPYC, Intel Xeon).", "r²SCAN response to a field in VASP, 4 runs (97 to 102 atoms): 1,085 to 2,653 s each on 16 vCPUs (AMD EPYC, Intel Xeon).", "r²SCAN+rVV10 force constants in VASP, 4 runs (97 to 102 atoms): 652 to 1,025 s each on 16 vCPUs (AMD EPYC).", "r²SCAN+rVV10 elastic constants in VASP, 6 runs (97 to 102 atoms): 946 to 2,690 s each on 16 vCPUs (AMD EPYC, Intel Xeon).", "HSE06 levels in VASP, 4 runs (97 to 102 atoms): 158 to 216 s each on 16 vCPUs (AMD EPYC, Intel Xeon).", "r²SCAN optical spectrum in VASP, 4 runs (97 to 102 atoms): 781 to 1,092 s each on 16 vCPUs (AMD EPYC).", "r²SCAN response to a field in VASP (again, by damped steps, as the Born charges had missed their sum rule) (102 atoms): 2,249 s on 16 vCPUs (AMD EPYC)."]}